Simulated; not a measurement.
{"formula": "NaPuCl5", "space_group": "C2/c", "property": "magnetic ground state among collinear orders", "method": {"name": "r²SCAN+rVV10", "program": "dft", "known_error": "On compounds of Ce, Yb and the actinides in our tests, it told rightly whether a magnet has a net moment or is an antiferromagnet in 29 of 41, and gave moments to 30 of 43 that have no magnetic order."}, "notes": ["The moments are spins alone, and a site's is that within a sphere whose radius is about 0.4 of its atom's shortest bond.", "A label such as Cl2 counts that element's sites, in the structure's order.", "The values with spin–orbit coupling rest on a further run, with no atom moved and the spins started along c. All the others leave it out. A small change in an actinide's spin doesn't show that the coupling matters little.", "A partly filled 5f shell has several states in r²SCAN, and a calculation can end in one that is up to 0.1 eV per atom above the lowest, with another gap and another ranking of the magnetic orders.", "The moments on plutonium are the spins alone, without the orbital moment, which opposes the spin and is usually as large or larger. The real moments on plutonium, and their order, may be quite different, or they may vanish.", "r²SCAN puts the filled 5f levels of plutonium too high and the empty ones too low, so the real gap may be much wider than r²SCAN's, as it was by 1.5 to 2 eV in our tests of three dioxides."], "caution": "Some of these results are doubtful; see the notes after them.", "values": {"magnetic_order": "ferromagnetic", "kind_of_order_is_decided_in_this_method": false, "net_moment_μB_per_formula_unit": 4.0, "magnetisation_T": 0.25, "site_moments_μB": {"Pu": 3.87, "Cl2": -0.03}, "with_spin_orbit": {"sizes_of_spin_moments_μB": {"Pu": 3.68}, "net_spin_moment_μB_per_formula_unit": 3.85}, "without_it_on_the_same_k_points": {"sizes_of_spin_moments_μB": {"Pu": 3.87}, "net_spin_moment_μB_per_formula_unit": 4.0}, "list_of_orders": [{"order": "spins opposed in none of the Pu–Pu pairs at 4.43 Å and half at 6.73 Å", "energy_meV_per_magnetic_atom": 0.0}, {"order": "parallel spins", "energy_meV_per_magnetic_atom": 0}, {"order": "spins opposed in none of the Pu–Pu pairs at 4.43 Å and all at 6.73 Å", "energy_meV_per_magnetic_atom": 0.3}, {"order": "spins opposed in half of the Pu–Pu pairs at 4.43 Å and all at 6.73 Å", "energy_meV_per_magnetic_atom": 2.0}, {"order": "spins opposed in all of the Pu–Pu pairs at 4.43 Å and all at 6.73 Å", "energy_meV_per_magnetic_atom": 3.6}]}, "structure": {"cell": {"a": 8.577, "b": 11.069, "c": 8.037, "beta": 94.57}, "sites": [["Na", "4a", 0, 0, 0], ["Pu", "4e", 0, 0.416, 0.25], ["Cl", "4e", 0, 0.1801, 0.25], ["Cl", "8f", 0.0617, 0.3737, 0.5736], ["Cl", "8f", 0.2007, 0.1011, 0.7776]], "relaxed_in": "r²SCAN+rVV10", "starting_structure": "a calculated one from the Alexandria database"}, "ground_state": {"method": "r²SCAN+rVV10", "program": "dft", "energy_above_hull_meV_per_atom": 22}, "notes_on_the_results": {"notes": ["By their coarse meshes of k-points, the list's energies can be several meV off.", "The magnetic order is undecided, since the lowest states are too close to rank with confidence. One of them has opposed spins and no net moment, and the values are for another.", "This is the lowest state found from ten collinear starts. The list's distances and energies, per Pu, are from rougher runs with fewer k-points, on the structure relaxed from parallel spins. With the full k-points, and relaxed only where that promised a gain, the best other state lies 0.2 meV per Pu higher. The gap depends on the order: in r²SCAN+rVV10 and on the same k-points, another state, with opposed spins and no net moment, has a gap that is 0.06 eV wider. In the rougher runs, an opposed order at +3.6 meV per Pu has a gap in r²SCAN+rVV10 that is 0.24 eV wider than parallel spins'. The list leaves out further states, from +2.1 up."]}}